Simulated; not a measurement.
{"formula": "RbCaCdCl5", "space_group": "C2/c", "property": "refractive index and optical absorption", "method": {"name": "r²SCAN+rVV10 by independent particles, moved to HSE06's gap, without excitons, local fields, phonons or spin–orbit coupling", "program": "dft", "known_error": "In our tests on 54 crystals with direct gaps over 1.2 eV, it missed the refractive index measured below the gap by 3% on average, while Abbe numbers were about a quarter too high, and absorption near the edge was often only half the measured."}, "notes": ["The onsets rest on HSE06's gap, which is too narrow in such halides, and leave out excitons, which lower a real edge and so take back part of that error. In our tests on five, that gap lay from 1.5 eV under the measured edge of absorption to 0.3 above it.", "The remaining notes are on the crystal's structure and ground state.", "The gap of a halide in r²SCAN+rVV10 is typically 25 to 35% too narrow, by our tests."], "structure": {"cell": {"a": 8.875, "b": 12.19, "c": 9.742, "beta": 111.35}, "sites": [["Rb", "4e", 0, 0.3446, 0.25], ["Ca", "4a", 0, 0, 0], ["Cd", "4e", 0, 0.6825, 0.25], ["Cl", "4e", 0, 0.0818, 0.25], ["Cl", "8f", 0.118, 0.2052, 0.6043], ["Cl", "8f", 0.1836, 0.4356, 0.9496]], "relaxed_in": "r²SCAN+rVV10", "starting_structure": "a calculated one from the Alexandria database"}, "values": {"refractive_index_at_long_wavelengths": 1.64, "electronic_permittivity": 2.7, "refractive_index_at_589_nm": 1.67, "refractive_index_at_589_nm_by_polarisation": {"at 10° from a": 1.65, "along b": 1.66, "nearly perpendicular to the ab plane": 1.68}, "birefringence_at_long_wavelengths": 0.029, "birefringence_at_589_nm": 0.032, "abbe_number": 41, "onset_of_direct_absorption_at_1_per_μm_eV": 5.58, "onset_above_band_gap_eV": 0.05, "onset_of_direct_absorption_at_10_per_μm_eV": 6.09, "direct_absorption_at_589_nm_per_μm": 0, "efficiency_of_an_ideal_solar_cell_0.5_μm_thick_by_direct_absorption_percent": 0.0}, "ground_state": {"method": "r²SCAN+rVV10", "program": "dft", "energy_above_hull_meV_per_atom": 60, "magnetic_order": "none"}, "notes_on_the_results": {"notes": ["Every transition is moved up by 0.87 eV, which makes the least direct gap 5.53 eV, as in HSE06. That is also its band gap.", "The transition across r²SCAN+rVV10's least direct gap, at Γ, is allowed: its Kane energy 2|p|²/m is 1.86 eV, as a mean over polarisations. Another strong transition lies only 0.12 eV higher, and isn't counted.", "Some polarisation reaches 1 per μm at 5.53 eV, and at 5.67 eV all of them do, a spread of 0.13 eV. The first polarisation lies at 50° from a and the last along b, 90° apart.", "Up to 13 eV, the mean ε₂, smoothed by 0.1 eV, has peaks of 1.9 at 6.5 eV, 3.5 at 8.4 eV and 3.5 at 9.7 eV."]}, "run_times": {"this_property": ["HSE06 single point with band energies (16 atoms, 12 k-points, bands at 4 k-points): 20 s on 16 vCPUs (Intel Xeon).", "r²SCAN+rVV10 single point with independent-particle optics (16 atoms, 45 k-points, 170 bands, k·p interpolation between the k-points): 21 s on 16 vCPUs (Intel Xeon).", "r²SCAN+rVV10 single point with independent-particle optics (16 atoms, 45 k-points, 1 k-point for the optics, 57 empty bands): 19 s on 16 vCPUs (Intel Xeon).", "Together these used 16 vCPU-minutes."]}}